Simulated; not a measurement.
{"formula": "NiPd(BO3)2", "space_group": "R-3", "property": "band gap", "method": {"name": "HSE06, without phonons or spin–orbit coupling", "program": "dft", "known_error": "In our tests on 44 magnetic insulators of 3d metals, HSE06 missed the measured gap, mostly an edge of absorption, by 0.7 eV on average, and was usually too wide."}, "notes": ["Whether the gap is direct is judged in the zone of the magnetic cell, which is twice as large as the crystal's primitive cell and folds its bands.", "Excitations within a partly filled d shell can absorb light far below this gap.", "The remaining notes are on the crystal's structure and ground state.", "r²SCAN+U can choose the wrong magnetic order, or give one to a crystal that really has none."], "structure": {"cell": {"a": 4.63, "c": 14.526}, "sites": [["Ni", "3a", 0, 0, 0], ["Pd", "3b", 0, 0, 0.5], ["B", "6c", 0, 0, 0.2454], ["O", "18f", 0.003, 0.298, 0.2477]], "relaxed_in": "r²SCAN+U (U = 2.4 eV on Ni)", "starting_structure": "a guess, made by putting other elements into another crystal's structure, and relaxing or resizing it with learned potentials"}, "values": {"band_gap_eV": 3.06, "gap_type": "indirect", "least_direct_gap_eV": 3.17, "sizes_of_the_largest_moments_within_atomic_spheres_μB": {"Ni": 1.73}}, "ground_state": {"method": "r²SCAN+U", "program": "dft", "energy_above_hull_meV_per_atom": 0, "band_gap_eV": 1.93, "magnetic_order": "antiferromagnetic"}, "run_times": {"this_property": ["HSE06 single point with band energies (20 atoms, 48 k-points, bands at 7 k-points, spin-polarised): 84 s on 16 vCPUs (AMD EPYC)."]}}